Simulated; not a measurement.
{"formula": "MgGeN2", "space_group": "I-42d", "property": "infrared spectrum", "method": {"name": "r²SCAN, from the harmonic vibrations at Γ and the Born charges", "program": "dft", "known_error": "In our tests of r²SCAN on 200 measured infrared and Raman lines of 41 crystals, half of the frequencies were within 1.6% and nine in ten within 7%, soft ones worst, but no intensity was compared with a measurement."}, "notes": ["By symmetry, the optical modes are A1 + 3B1, seen in Raman spectra alone; 3B2 + 6E, seen in both Raman and infrared spectra; and 2A2, seen in neither.", "Only a few kinds of bond are examined in naming a mode's motion, so it may also stretch others.", "The lines are at their harmonic, transverse frequencies. Stability away from Γ wasn't calculated. Intensities are areas, averaged over directions and for a mole of the formula as it's written. A relative one has the largest as 100, and is null where symmetry forbids the line. Brackets give the direction of the field that is absorbed. Only the main shares of the kinetic energy are given.", "The remaining notes are on the crystal's structure and ground state.", "The gap in r²SCAN is typically 20 to 30% too narrow, by our tests."], "values": {"infrared_active_lines": 9, "strongest_line_cm-1": 604, "its_intensity_km_per_mol": 1658, "total_intensity_km_per_mol": 3605, "highest_polar_longitudinal_frequency_cm-1": 818, "lines": [{"frequency_cm-1": 259, "symmetry": "E (⊥ c)", "relative_intensity": 0, "raman_active": true, "kinetic_energy": "Ge 72%, Mg 18%"}, {"frequency_cm-1": 270, "symmetry": "B2 (∥ c)", "relative_intensity": 0, "raman_active": true, "kinetic_energy": "Mg 66%, Ge 28%"}, {"frequency_cm-1": 284, "symmetry": "B1", "relative_intensity": null, "raman_active": true, "kinetic_energy": "Ge 53%, Mg 42%"}, {"frequency_cm-1": 316, "symmetry": "E (⊥ c)", "relative_intensity": 0, "raman_active": true, "kinetic_energy": "Mg 56%, N 22%, Ge 22%"}, {"frequency_cm-1": 370, "symmetry": "E (⊥ c)", "relative_intensity": 4, "raman_active": true, "kinetic_energy": "Mg 72%, Ge 27%"}, {"frequency_cm-1": 400, "symmetry": "B1", "relative_intensity": null, "raman_active": true, "kinetic_energy": "Mg 55%, Ge 45%"}, {"frequency_cm-1": 495, "symmetry": "E (⊥ c)", "relative_intensity": 15, "raman_active": true, "kinetic_energy": "N 71%, Mg 29%"}, {"frequency_cm-1": 498, "symmetry": "B2 (∥ c)", "relative_intensity": 53, "raman_active": true, "kinetic_energy": "N 78%"}, {"frequency_cm-1": 529, "symmetry": "A2", "relative_intensity": null, "raman_active": false, "kinetic_energy": "N 100%"}, {"frequency_cm-1": 604, "symmetry": "E (⊥ c)", "relative_intensity": 100, "raman_active": true, "kinetic_energy": "N 80%, Ge 15%", "motion": "stretches Ge–N"}, {"frequency_cm-1": 604, "symmetry": "A1", "relative_intensity": null, "raman_active": true, "kinetic_energy": "N 100%"}, {"frequency_cm-1": 669, "symmetry": "B1", "relative_intensity": null, "raman_active": true, "kinetic_energy": "N 95%", "motion": "stretches Ge–N"}, {"frequency_cm-1": 708, "symmetry": "E (⊥ c)", "relative_intensity": 21, "raman_active": true, "kinetic_energy": "N 94%", "motion": "stretches Ge–N"}, {"frequency_cm-1": 717, "symmetry": "B2 (∥ c)", "relative_intensity": 24, "raman_active": true, "kinetic_energy": "N 94%", "motion": "stretches Ge–N"}, {"frequency_cm-1": 756, "symmetry": "A2", "relative_intensity": null, "raman_active": false, "kinetic_energy": "N 100%", "motion": "stretches Ge–N"}]}, "structure": {"cell": {"a": 4.681, "c": 8.559}, "sites": [["Mg", "4a", 0, 0, 0], ["Ge", "4b", 0, 0, 0.5], ["N", "8d", 0.2889, 0.25, 0.125]], "relaxed_in": "r²SCAN", "starting_structure": "a calculated one from the Alexandria database"}, "ground_state": {"method": "r²SCAN", "program": "dft", "energy_above_hull_meV_per_atom": 27, "magnetic_order": "none"}, "notes_on_the_results": {"notes": ["The Born charges, as means over directions and each element's atoms, are 1.95 for Mg, 3.09 for Ge and −2.52 for N. A line's dipole needn't follow from the mean Born charges, since their principal values run from −3.21 to −2.07 for N.", "The remaining notes are on the crystal's structure and ground state.", "The crystal lies 27 meV per atom above another structure of this formula, one from the Materials Project in space group Pna2_1."]}, "run_times": {"this_property": ["r²SCAN DFPT Γ-point phonons, permittivity and Born charges with their ground state (8 atoms, 5×5×5 k-mesh, further k-points of its own for the field's response): 35 s on 4 vCPUs (AMD EPYC)."]}}